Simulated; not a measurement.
{"material": "amorphous SiO₂/largely crystalline HfO₂ with an oxide layer of 75% In and 25% Ge", "family": "dipole layers between amorphous silica and largely crystalline hafnia", "design": {"dopant": "Ge", "codopant": "In", "share": 75}, "added_cations_1e14_per_cm2": {"Ge": 1.81, "In": 5.44}, "method": "Learned potentials made this structure. NEP89 quenched the two films, and PET-MAD relaxed them, and then, with every mass set to 25 u, melted the middle of the stack at 5000 K, held it at 3200 K for 4.5 ps, cooled it to 1400 K in 9 ps and then to 100 K, and relaxed it. r²SCAN at 500 eV (PAW, Γ point, dipole correction) then relaxed it for up to 12 steps, towards 0.12 eV/Å. Atoms tagged 0 stayed where the potentials put them, and those tagged 2 moved as one body. The undoped stacks' and crystalline oxides' values were calculated beforehand in the DFT code, with the same PAW files. A threshold shift is the vacuum step of a blank, which is the same stack with a layer of HfO₂, less this stack's.", "check_against_measurements": "This method missed its check: for six elements, differences between mean shifts were 0.32 V off, where 0.25 was allowed and predicting no change gives 0.44. That supports a large change's direction, and not its size. The other quantities are unchecked. No measured shift was compared for Ge. No measured shift was compared for In.", "limits": "There is no silicon channel, gate metal or fixed charge, and the layer was put at the interface by hand. The potentials have no explicit long-range electrostatics. PET-MAD's energies favour large dipoles more than r²SCAN's do, so it probably exaggerates differences between layers. The slab's free faces can set its gap. The melt's height is fixed by an assumed volume for each oxide, which the added thickness mostly repeats.", "note": "This is one small glass. Its step scatters from glass to glass by 0.6 to 1.2 V, depending on the layer, so only the mean of many is a prediction. A state's shares are as the DFT code divides it among the atoms, and another division would give other shares.", "zero_of_the_shifts": "The blank only adds HfO₂ to HfO₂, which should shift nothing, yet its vacuum step lies 0.26 ± 0.05 V from that of the stack with no layer, for an unknown cause. So the zero of these shifts is unsure by about that much, and those from the blank were mostly more negative than the measured ones. This layer's mean shift is negative from the blank and positive from the stack with no layer, so the calculation doesn't show which way it moves a threshold.", "threshold_shift_of_all_cells_V": {"mean": -0.143, "standard_error": 0.076, "cells": 127, "mean_from_the_stack_with_no_layer": 0.118}, "r2SCAN": {"vacuum_step_hafnia_less_silica_eV": -0.42, "slab_gap_eV": 1.155, "highest_filled_state_shares": {"Si": 0.0, "O": 0.96, "Hf": 0.04, "In": 0.0, "Ge": 0.0}, "lowest_empty_state_shares": {"Si": 0.02, "O": 0.47, "Hf": 0.02, "In": 0.48, "Ge": 0.01}, "threshold_shift_V": -1.672, "largest_force_left_eV_per_angstrom": 0.086, "dopants": {"Ge": {"effective_coordination_number": 4.35, "oxygen_bond_angstrom": 1.797, "share_of_its_oxygens_on_Si": 0.0, "share_of_its_oxygens_on_Hf": 0.78}, "In": {"effective_coordination_number": 4.47, "oxygen_bond_angstrom": 2.125, "share_of_its_oxygens_on_Si": 0.29, "share_of_its_oxygens_on_Hf": 0.67}}, "Si_O_Si_bridges": 43, "oxygens_on_one_Si": 10, "O_O_bonds": 0}, "structure_from_the_learned_potentials": {"cell_angstrom": [10.5, 10.5, 29.0], "elements": "Si O Si Si Si O O O O Si O O Si O O O O O Si O O Si O O Si Si O Si O Si O O O O Si O O Si O Si O O O Si Si O Si Si Si O Si O O O Si O O O O O O O O Si O O O O O Si O O O Hf Hf Hf Hf Hf Hf O Hf O Hf O O O O O Hf Hf O O O O Hf O O O Hf O O O O O Hf O O O O Hf Hf Hf Hf O O O O O O O O Hf O Hf O O O Hf O O O O Hf O O O O Hf O Hf O O Hf O O In O O In O O In Ge O O O O O In O In O O In Ge", "tags": "111101100011101111100011001001100010010001111001001111000110010000110111121221211111212122211222211112121211212212112211112112211122112222221222111111111111111111111", "positions_angstrom": [[5.965, 0.211, 12.041], [9.071, 5.052, 13.106], [4.389, 8.071, 9.501], [1.062, 7.259, 9.715], [8.864, 7.868, 6.314], [1.143, 8.583, 16.297], [1.088, 5.64, 9.831], [5.533, 2.681, 6.652], [7.373, 4.471, 6.012], [2.384, 2.802, 8.867], [10.008, 7.635, 10.02], [9.364, 4.22, 10.278], [5.132, 5.186, 11.771], [10.433, 10.126, 8.542], [3.533, 9.42, 9.255], [8.878, 1.261, 9.807], [7.719, 8.363, 10.511], [3.238, 1.646, 9.683], [7.36, 7.525, 9.142], [9.747, 3.645, 5.363], [7.304, 3.575, 8.456], [9.928, 2.061, 5.743], [4.943, 3.633, 16.772], [6.12, 9.229, 12.681], [4.35, 5.27, 8.772], [6.373, 3.944, 7.162], [1.856, 7.984, 10.894], [0.784, 9.171, 7.53], [3.167, 4.187, 8.652], [0.493, 4.282, 10.498], [1.066, 4.041, 11.991], [6.188, 0.344, 5.633], [8.029, 0.079, 7.478], [1.421, 7.861, 8.216], [8.914, 0.849, 11.37], [2.064, 2.247, 7.404], [4.922, 0.519, 7.985], [5.25, 2.722, 13.47], [10.311, 8.581, 6.393], [8.949, 4.845, 6.144], [3.718, 6.763, 8.851], [9.382, 7.612, 12.617], [5.32, 0.248, 10.57], [8.452, 4.635, 8.996], [4.217, 0.382, 9.4], [1.906, 10.106, 6.847], [2.13, 1.106, 6.27], [9.769, 6.383, 13.591], [5.07, 1.144, 6.485], [5.334, 5.141, 7.503], [5.19, 7.894, 12.544], [4.004, 7.988, 13.643], [3.746, 3.14, 13.888], [7.625, 5.957, 9.443], [7.746, 10.481, 5.872], [3.649, 1.097, 5.687], [9.071, 6.394, 5.639], [5.181, 5.079, 10.159], [4.507, 7.961, 11.092], [9.815, 1.931, 7.372], [0.899, 1.515, 5.272], [9.612, 9.901, 11.511], [9.45, 4.824, 7.701], [9.256, 0.728, 8.311], [8.181, 7.773, 7.799], [7.981, 8.925, 5.433], [3.599, 5.373, 12.231], [5.769, 3.772, 12.304], [8.751, 1.072, 5.155], [9.19, 8.362, 11.19], [5.867, 8.047, 8.84], [1.018, 3.004, 9.656], [0.986, 6.418, 13.693], [7.001, 9.202, 23.416], [3.498, 6.527, 19.282], [8.751, 6.618, 22.317], [5.248, 1.366, 22.314], [1.17, 6.38, 16.038], [5.249, 6.616, 22.318], [8.631, 1.393, 20.201], [6.903, 0.601, 19.526], [4.811, 7.228, 17.686], [4.416, 2.99, 18.586], [0.979, 3.357, 14.59], [1.748, 10.497, 23.785], [2.358, 6.786, 17.53], [0.004, 5.209, 21.837], [1.404, 6.515, 19.903], [10.5, 9.205, 23.416], [1.749, 6.616, 22.321], [10.496, 10.459, 21.832], [2.839, 8.678, 19.339], [0.184, 9.815, 18.921], [3.497, 10.454, 21.83], [10.5, 3.952, 23.418], [7.0, 2.479, 22.026], [1.747, 2.803, 23.842], [5.305, 6.395, 20.207], [0.173, 2.778, 16.576], [1.852, 1.162, 20.235], [3.38, 4.602, 18.887], [8.751, 8.054, 23.843], [10.117, 6.882, 17.812], [5.249, 10.495, 23.787], [7.033, 5.335, 19.744], [0.0, 7.735, 22.026], [9.32, 9.943, 15.152], [9.8, 1.244, 17.545], [8.747, 10.495, 23.791], [1.06, 8.185, 18.529], [8.751, 1.367, 22.316], [3.5, 9.202, 23.415], [10.359, 5.168, 19.104], [1.749, 8.056, 23.845], [5.348, 9.604, 19.017], [5.097, 1.401, 20.149], [7.001, 10.452, 21.831], [3.499, 7.728, 22.029], [6.296, 3.618, 19.104], [0.26, 3.186, 18.841], [1.273, 9.897, 13.65], [3.504, 0.065, 19.63], [10.499, 2.487, 22.023], [2.348, 4.54, 13.516], [3.413, 1.33, 18.122], [7.0, 7.729, 22.027], [8.746, 5.245, 23.788], [8.212, 6.55, 16.798], [8.889, 5.944, 20.246], [5.958, 6.438, 12.488], [5.25, 2.803, 23.84], [3.496, 5.202, 21.835], [10.484, 1.21, 19.488], [0.61, 4.73, 16.927], [6.997, 5.203, 21.832], [3.498, 2.48, 22.027], [5.247, 5.244, 23.79], [3.498, 3.951, 23.418], [8.751, 2.803, 23.844], [1.747, 1.368, 22.312], [5.08, 1.18, 12.978], [5.25, 8.054, 23.841], [7.0, 3.951, 23.416], [1.749, 5.246, 23.797], [8.458, 4.797, 17.992], [4.7, 5.664, 16.269], [1.092, 1.058, 15.608], [9.566, 6.676, 15.194], [0.969, 1.584, 13.53], [7.425, 0.909, 11.979], [6.787, 5.45, 15.947], [8.395, 3.259, 13.672], [0.535, 9.894, 15.331], [2.917, 5.628, 15.198], [7.156, 8.413, 16.515], [7.769, 9.5, 18.721], [7.222, 6.962, 18.555], [9.665, 1.871, 12.457], [2.164, 8.116, 12.83], [6.952, 1.363, 17.608], [7.082, 3.358, 16.794], [8.922, 3.025, 15.682], [6.536, 2.773, 14.49], [8.296, 10.359, 16.861], [6.25, 8.371, 18.106]]}, "structure_after_r2SCAN": {"cell_angstrom": [10.5, 10.5, 29.0], "elements": "Si O Si Si Si O O O O Si O O Si O O O O O Si O O Si O O Si Si O Si O Si O O O O Si O O Si O Si O O O Si Si O Si Si Si O Si O O O Si O O O O O O O O Si O O O O O Si O O O Hf Hf Hf Hf Hf Hf O Hf O Hf O O O O O Hf Hf O O O O Hf O O O Hf O O O O O Hf O O O O Hf Hf Hf Hf O O O O O O O O Hf O Hf O O O Hf O O O O Hf O O O O Hf O Hf O O Hf O O In O O In O O In Ge O O O O O In O In O O In Ge", "tags": "111101100011101111100011001001100010010001111001001111000110010000110111121221211111212122211222211112121211212212112211112112211122112222221222111111111111111111111", "positions_angstrom": [[5.918, 0.172, 12.031], [8.91, 4.981, 13.025], [4.372, 8.082, 9.479], [1.042, 7.263, 9.716], [8.864, 7.868, 6.314], [0.839, 8.514, 16.26], [1.059, 5.644, 9.812], [5.533, 2.681, 6.652], [7.373, 4.471, 6.012], [2.384, 2.802, 8.867], [9.985, 7.638, 10.012], [9.335, 4.221, 10.253], [5.032, 5.16, 11.79], [10.433, 10.126, 8.542], [3.502, 9.427, 9.243], [8.851, 1.245, 9.803], [7.673, 8.385, 10.46], [3.239, 1.648, 9.683], [7.318, 7.533, 9.111], [9.747, 3.645, 5.363], [7.304, 3.575, 8.456], [9.928, 2.061, 5.743], [4.669, 3.542, 16.618], [6.066, 9.198, 12.687], [4.35, 5.27, 8.772], [6.373, 3.944, 7.162], [1.841, 7.971, 10.903], [0.784, 9.171, 7.53], [3.167, 4.187, 8.652], [0.458, 4.285, 10.466], [0.97, 4.04, 11.965], [6.188, 0.344, 5.633], [8.029, 0.079, 7.478], [1.421, 7.861, 8.216], [8.868, 0.827, 11.37], [2.064, 2.247, 7.404], [4.922, 0.519, 7.985], [5.103, 2.654, 13.445], [10.311, 8.581, 6.393], [8.949, 4.845, 6.144], [3.718, 6.763, 8.851], [9.219, 7.567, 12.567], [5.324, 0.206, 10.538], [8.433, 4.651, 8.985], [4.207, 0.378, 9.394], [1.906, 10.106, 6.847], [2.13, 1.106, 6.27], [9.584, 6.32, 13.523], [5.07, 1.144, 6.485], [5.334, 5.141, 7.503], [5.115, 7.874, 12.543], [3.908, 7.98, 13.61], [3.584, 3.044, 13.832], [7.587, 5.965, 9.419], [7.746, 10.481, 5.872], [3.649, 1.097, 5.687], [9.071, 6.394, 5.639], [5.148, 5.072, 10.176], [4.509, 7.952, 11.06], [9.815, 1.931, 7.372], [0.899, 1.515, 5.272], [9.561, 9.879, 11.498], [9.45, 4.824, 7.701], [9.256, 0.728, 8.311], [8.181, 7.773, 7.799], [7.981, 8.925, 5.433], [3.494, 5.334, 12.234], [5.639, 3.731, 12.309], [8.751, 1.072, 5.155], [9.129, 8.353, 11.162], [5.835, 8.063, 8.781], [1.012, 3.008, 9.64], [0.789, 6.365, 13.641], [6.648, 9.147, 23.288], [3.166, 6.46, 19.203], [8.398, 6.563, 22.189], [4.895, 1.311, 22.187], [0.897, 6.304, 15.99], [4.896, 6.561, 22.19], [8.274, 1.33, 20.084], [6.562, 0.516, 19.426], [4.489, 7.181, 17.585], [4.111, 2.913, 18.42], [0.851, 3.3, 14.576], [1.395, 10.442, 23.658], [2.043, 6.736, 17.476], [-0.349, 5.154, 21.71], [1.08, 6.434, 19.829], [10.147, 9.15, 23.289], [1.396, 6.561, 22.194], [10.143, 10.404, 21.705], [2.49, 8.623, 19.245], [-0.23, 9.713, 18.836], [3.144, 10.399, 21.703], [10.147, 3.898, 23.291], [6.648, 2.424, 21.899], [1.394, 2.748, 23.714], [4.983, 6.352, 20.088], [-0.055, 2.703, 16.556], [1.513, 1.088, 20.105], [3.107, 4.545, 18.726], [8.398, 7.999, 23.716], [9.806, 6.793, 17.722], [4.896, 10.44, 23.66], [6.694, 5.278, 19.631], [-0.352, 7.68, 21.899], [9.06, 9.883, 15.059], [9.496, 1.163, 17.457], [8.394, 10.44, 23.664], [0.708, 8.118, 18.47], [8.398, 1.312, 22.189], [3.147, 9.148, 23.287], [10.032, 5.083, 19.028], [1.396, 8.001, 23.718], [5.002, 9.537, 18.904], [4.755, 1.35, 20.006], [6.648, 10.398, 21.703], [3.146, 7.674, 21.902], [5.991, 3.558, 18.952], [-0.075, 3.097, 18.763], [1.107, 9.816, 13.654], [3.164, 0.007, 19.51], [10.146, 2.432, 21.896], [2.211, 4.48, 13.504], [3.075, 1.27, 17.985], [6.648, 7.674, 21.9], [8.394, 5.19, 23.661], [7.927, 6.497, 16.693], [8.538, 5.894, 20.122], [5.855, 6.404, 12.514], [4.897, 2.748, 23.713], [3.143, 5.147, 21.707], [10.131, 1.107, 19.413], [0.362, 4.659, 16.891], [6.644, 5.148, 21.705], [3.146, 2.425, 21.9], [4.894, 5.189, 23.663], [3.145, 3.896, 23.291], [8.398, 2.749, 23.716], [1.394, 1.313, 22.185], [4.962, 1.124, 12.91], [4.897, 7.999, 23.714], [6.647, 3.896, 23.289], [1.396, 5.191, 23.67], [8.164, 4.732, 17.884], [4.47, 5.6, 16.209], [0.847, 0.975, 15.602], [9.324, 6.598, 15.113], [0.898, 1.513, 13.553], [7.372, 0.888, 11.978], [6.528, 5.373, 15.831], [8.241, 3.194, 13.633], [0.267, 9.83, 15.288], [2.685, 5.605, 15.149], [6.849, 8.345, 16.396], [7.417, 9.41, 18.628], [6.89, 6.875, 18.419], [9.61, 1.841, 12.45], [2.033, 8.044, 12.874], [6.644, 1.279, 17.492], [6.84, 3.28, 16.722], [8.727, 2.993, 15.628], [6.382, 2.675, 14.463], [8.003, 10.276, 16.772], [5.926, 8.304, 17.995]]}, "run_times": ["melt and quench of 2 cells with the learned potential PET-MAD, 64 runs (165 atoms): 2,403 to 6,592 s each on 4 vCPUs (AMD EPYC, Intel Xeon).", "r²SCAN relaxation, 128 runs (165 atoms): 144 to 1,420 s each on 16 vCPUs (AMD EPYC, Intel Xeon).", "HSE06 single point, 4 runs (165 atoms): 436 to 690 s each on 16 vCPUs (AMD EPYC, Intel Xeon)."]}